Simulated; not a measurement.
{"formula": "Tl2Hg3Se4", "space_group": "C2/c", "property": "the band gap as a Kohn–Sham gap plus an explicit derivative discontinuity", "method": {"name": "the GLLB-SC potential, starting from the crystal as relaxed in r²SCAN+rVV10", "program": "GPAW 26.7.0", "run_in": "GLLB-SC", "in_general": "Kuisma and colleagues' potential (2010) models exact exchange, and jumps when an electron is added. It runs self-consistently on the ground state's structure, in any antiferromagnetic order, without spin–orbit coupling. Against measured gaps (Tran and Blaha's list, 2017), at measured cells, ours err by 0.35 eV without bias for 29 common s–p semiconductors. They average 0.8 eV too high for 19 wide-gap insulators, and 0.9 too low for four copper(I) compounds. GPAW gives the levels and the discontinuity, and our own scripts find the band edges. Any check in JDFTx uses pseudopotentials from an atomic solver of our own, since it can't read GPAW's files."}, "structure": {"cell": {"a": 12.01, "b": 6.972, "c": 13.282, "beta": 116.2}, "sites": [["Tl", "8f", 0.1661, 0.0861, 0.0472], ["Hg", "4e", 0, 0.1349, 0.25], ["Hg", "8f", 0.0572, 0.3802, 0.6528], ["Se", "8f", 0.0987, 0.3597, 0.4325], ["Se", "8f", 0.1839, 0.1026, 0.7624]], "relaxed_in": "r²SCAN+rVV10", "starting_structure": "a measured one from the Crystallography Open Database"}, "values": {"band_gap_in_GLLB-SC_in_eV": 1.88, "excess_of_the_least_direct_gap_over_the_band_gap_in_GLLB-SC_in_eV": 0.1}, "notes_on_the_results": {"notes": ["Band gap in GLLB-SC, by GPAW, on the structure that r²SCAN+rVV10 gave: 1.88 eV, indirect, from a point near k = (0.87, 0.32, −0.31) to Γ. The least direct gap is 1.98 eV, at Γ. Here k is in the reciprocal axes of the conventional cell.", "The Kohn–Sham levels lie 1.31 eV apart, and the derivative discontinuity raises the empty ones by 0.57 eV.", "Band gap in r²SCAN+rVV10 itself, by our DFT code in the ground state: 1.35 eV, indirect, from a point near k = (0.87, 0.32, −0.32) to Γ."]}, "run_times": {"this_calculation": ["GPAW, GLLB-SC ground state and band-edge search (18 atoms, 24 k-points): 18 min on 16 vCPUs (Intel Xeon)."]}}